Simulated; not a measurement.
{"formula": "Cu2HfTe2Se", "space_group": "C2/m", "property": "point defect", "of": {"defect": "Er on Cu's site", "site": ["Cu", "4i", 0.0451, 0, 0.1569]}, "method": {"name": "HSE06 supercell at one k-point, with the atoms held where r²SCAN left them after a search in PBEsol, and corrected for its size, with the 4f electrons of Er held in the core, as many as Er³⁺ has", "program": "VASP 6.6.1, with our DFT code for the band gap and the permittivities, and pydefect 0.10.1 for the correction", "known_error": "This sort of defect wasn't checked systematically, but donors' levels deeper than 0.1 eV were 0.3 eV from measured ones on average, and anion vacancies' 0.5 eV; any level at which the 4f shell of Er gains or loses an electron is missing, and so is any charge that needs one."}, "notes": ["The 4f electrons of Er are held in the core, so any band edge, level or trapping that they would bring is left out.", "The remaining notes are on the crystal's structure and ground state.", "r²SCAN puts Cu's and Ag's filled d levels too high, so such a compound's gap is typically 0.6 to 1.1 eV too narrow, and can close."], "caution": "Some of these results are doubtful; see the notes after them.", "structure": {"cell": {"a": 19.885, "b": 4.021, "c": 7.238, "beta": 98.39}, "sites": [["Cu", "4i", 0.0451, 0, 0.1569], ["Cu", "4i", 0.287, 0, 0.5761], ["Hf", "4i", 0.3579, 0, 0.9488], ["Te", "4i", 0.2498, 0, 0.2166], ["Te", "4i", 0.419, 0, 0.6294], ["Se", "4i", 0.083, 0, 0.854]], "relaxed_in": "r²SCAN", "starting_structure": "a calculated one from the Open Quantum Materials Database"}, "values": {"host_band_gap_eV": 0.89, "stable_charges": null, "transition_levels": [{"charges": "+2/+1", "above_valence_band_eV": null, "below_conduction_band_eV": null}, {"charges": "+1/0", "above_valence_band_eV": null, "below_conduction_band_eV": null}]}, "ground_state": {"method": "r²SCAN", "program": "our DFT code", "energy_above_hull_meV_per_atom": 14, "magnetic_order": "none"}, "notes_on_the_results": {"notes": ["Charges from +2 to 0 were calculated, in a supercell of 48 atoms whose images lie 10.8 Å apart. There, at one mean-value k-point, away from Γ, VASP relaxed 13 defect structures with PBEsol, and then, with r²SCAN, the best at each charge that the defect held. A relaxation stops, often at its first step in the second functional, once it is predicted to gain under 4 meV more in the first or 8 meV in the second, and that gain is counted. One that runs out of steps may have up to 50 meV left. The size correction (after Kumagai and Oba) uses a static permittivity of 11 to 20 by axis. Of two sites it is on the one that is lowest at a charge of +2, by 1.39 eV in PBEsol. Its other charges were started only there, and on another site its levels may differ.", "VASP then ran HSE06 on two of the defect's structures and on the perfect cell, with the atoms held. Those are the states that were stable in r²SCAN or might become so, and the hybrid hasn't tested any other charge. The valence-band top is the perfect cell's highest level, moved by r²SCAN's step from its k-point to the true top, and the gap of 0.9 eV is HSE06's by our DFT code. These values leave out spin–orbit coupling, which narrows the ground state's gap by 0.09 eV.", "As the Fermi level rises through the gap, the defect's charge seems to go from +2 to +1, then 0. (+2/+1) isn't settled: at a charge of +1, no state was found that holds its electron, but with a calculated band mass of 1 free-electron masses that would be bound too tightly for a hydrogen-like model. (+1/0) isn't settled: at a charge of +1, no state was found that holds its electron, but with a calculated band mass of 1 free-electron masses that would be bound too tightly for a hydrogen-like model. It isn't known whether the defect can turn negative.", "Counting from the valence-band top, the study from r²SCAN's energies, in the same gap, has (+2/+1) not settled; (+1/0) not settled. Not all of that study's levels are settled.", "At a charge of +2, it has 2 Se at 2.76 to 2.89 Å, 4 Te at 2.88 to 3.08 Å and 1 Cu at 3.00 Å, where Cu had 2 Se at 2.42 to 2.54 Å, 2 Te at 2.57 Å and 1 Cu at 2.68 Å (of which 1 Cu is now 4.44 Å away and 1 Se is now 4.80 Å away), and lies 2.6 Å off the site.", "In HSE06 some of the charge is in a band at a charge of +1, so that state is left out.", "These further numbers aren't settled. A state at a charge of +1 isn't counted, since some of the charge is in a band. If it is counted, then by HSE06's own states, at +2 and +1, (+2/+1) lies 0.03 eV inside the conduction band. The energy of so spread an electron depends on the cell. At its one k-point, the perfect crystal's lowest empty level lies 0.56 eV above the conduction-band bottom, and the electron gains up to 0.11 eV by exchange with itself.", "At a charge of +2 it has moved so far that it is really an interstitial beside a vacancy. Only the nearest neighbours are listed, so longer bonds may be left out."]}, "run_times": {"this_property": ["Our DFT code, r²SCAN single point (12 atoms, 36 k-points): 14 s on 4 vCPUs (AMD EPYC).", "Our DFT code, HSE06 single point with band energies (12 atoms, 64 k-points, bands at 4 k-points): 6.8 min on 16 vCPUs (AMD EPYC).", "Our DFT code, HSE06 single point (12 atoms, 64 k-points): 3.2 min on 16 vCPUs (AMD EPYC).", "Our DFT code, r²SCAN single point with band energies (12 atoms, 80 k-points, bands at 4 k-points): 19 s on 4 vCPUs (AMD EPYC).", "Our DFT code, r²SCAN DFPT Γ-point phonons, permittivity and Born charges with their ground state (12 atoms, 135 k-points, 375-point k-mesh for the density and further k-points of its own for the field's response): 5.8 min on 16 vCPUs (AMD EPYC).", "pydefect, finite-size charge corrections, 11 runs: 2 to 3 s each on 4 vCPUs, summing to 25 s.", "Its runs, timed or not, include those on the perfect crystal, and the semilocal search for the defect's structures."]}}